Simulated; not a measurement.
{"formula": "MgC2S2O6F6", "space_group": "R-3", "property": "one free layer's structure and bands, and the energy to peel it off the crystal", "method": {"name": "r²SCAN+rVV10, with HSE06 for the gap that is marked so", "program": "dft", "known_error": "In our tests its exfoliation energies lay within the wide scatter of measurements for three crystals and 35% under the one measurement for a fourth, the gaps of 11 monolayers were on average a fifth narrower than tunnelling spectra give on a substrate (which itself narrows them), and the ionisation energies of three dichalcogenides were within 0.15 eV of the usual values on a substrate, so that with the narrow gaps their affinities came out 0.4 to 0.6 eV too large, while wide-gap BN's ionisation energy was 1.5 eV too small. Those tests were all without HSE06."}, "notes": ["The layer's values leave out spin–orbit coupling.", "The shortest contact between the crystal's layers is F–F.", "The layer was relaxed with about 14 Å of vacuum between its images, keeping its symmetry, and wasn't tested for distortions or unstable vibrations. Its cell is converged to about 0.3% by its stress, with any steps made between relaxations in fixed cells.", "The space group and the ground state are the bulk crystal's, as are the sizes of the errors in the later notes, though their warnings about the method hold for the layer too.", "The remaining notes are on the crystal's structure and ground state.", "The gap in r²SCAN+rVV10 is typically 20 to 30% too narrow, by our tests."], "caution": "Some of these results are doubtful; see the notes after them.", "structure": {"free_layer": {"layer_group_in_its_standard_setting": "p-3", "cell": {"a": 4.942, "b": 4.942, "gamma": 120.0}, "columns": ["element", "x", "y", "height_Å"], "atoms": [["Mg", 0.0, 0.0, 0.0], ["C", 0.3333, 0.6667, -3.416], ["C", 0.6667, 0.3333, 3.416], ["S", 0.3333, 0.6667, -1.573], ["S", 0.6667, 0.3333, 1.573], ["O", 0.0704, 0.7069, -1.22], ["O", 0.2931, 0.3636, -1.22], ["O", 0.6364, 0.9296, -1.22], ["O", 0.3636, 0.0704, 1.22], ["O", 0.7069, 0.6364, 1.22], ["O", 0.9296, 0.2931, 1.22], ["F", 0.0701, 0.424, -3.86], ["F", 0.3539, 0.9299, -3.86], ["F", 0.576, 0.6461, -3.86], ["F", 0.424, 0.3539, 3.86], ["F", 0.6461, 0.0701, 3.86], ["F", 0.9299, 0.576, 3.86]], "relaxed_in": "r²SCAN+rVV10"}, "bulk_crystal": {"cell": {"a": 4.942, "c": 30.427}, "sites": [["Mg", "3a", 0, 0, 0], ["C", "6c", 0, 0, 0.2211], ["S", "6c", 0, 0, 0.2817], ["O", "18f", 0.0301, 0.4039, 0.3734], ["F", "18f", 0.0294, 0.2671, 0.2066]], "relaxed_in": "r²SCAN+rVV10", "starting_structure": "a calculated one from the Materials Cloud three-dimensional crystals database, as copied in the data set Massive Atomic Diversity"}}, "values": {"exfoliation_energy_meV_per_Å2": 10.1, "exfoliation_energy_meV_per_atom": 13, "layer_band_gap_eV": 7.73, "layer_gap_is_direct": false, "layer_least_direct_gap_eV": 7.91, "layer_valence_top_at": "M", "layer_conduction_bottom_at": "Γ", "layer_band_gap_hse06_eV": 8.73, "layer_ionisation_energy_eV": 8.33, "layer_electron_affinity_eV": 0.6, "layer_magnetic_order": "none", "layer_thickness_between_outermost_nuclei_Å": 7.72, "layer_strain_when_freed_percent": 0.0, "layer_spacing_in_the_crystal_Å": 10.14, "shortest_contact_between_layers_Å": 2.95}, "ground_state": {"method": "r²SCAN+rVV10", "program": "dft", "energy_above_hull_meV_per_atom": 144, "magnetic_order": "none"}, "notes_on_the_results": {"notes": ["Where the edges lie is less sure than the gap, since other valleys may come close.", "In HSE06, by the DFT code, at the same positions and without spin–orbit coupling, the layer's gap is 8.73 eV, indirect by 0.13 eV. The crystal's gap in HSE06 is 8.98 eV.", "The lowest empty level lies so near the vacuum's that it may be a diffuse state, which spreads out from the layer's faces. Its depth, and so the gap and the affinity, can depend much on the functional."]}, "run_times": {"this_property": ["r²SCAN+rVV10 single point, 6 runs (17 atoms): from 5 s to 12 s (both of those: 75 k-points) on 4 vCPUs (AMD EPYC), summing to 48 s.", "r²SCAN+rVV10 single point (17 atoms, 75 k-points): 6 s on 16 vCPUs (AMD EPYC).", "r²SCAN+rVV10 relaxation in a fixed cell, 2 runs (17 atoms, 25 k-points, cell with vacuum, 7 steps): 7 to 10 s each on 16 vCPUs.", "r²SCAN+rVV10 single point with band energies, 2 runs (17 atoms, 25 k-points, cell with vacuum): 6 s (bands at 41 k-points) and 8 s (bands at 24 k-points) on 16 vCPUs (AMD EPYC).", "HSE06 single point, 2 runs (17 atoms): 9 s (32 k-points) and 14 s (16 k-points, cell with vacuum) on 16 vCPUs (AMD EPYC).", "Together these used 19 vCPU-minutes."]}}